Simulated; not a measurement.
{"formula": "Mg2RhBi2", "space_group": "I4_1/amd", "property": "orbital make-up of the electronic states", "method": {"name": "r²SCAN+rVV10, with Löwdin's projections of the states", "program": "our DFT code", "known_error": "In our tests on 61 crystals, our DFT code and VASP agreed within 0.05 eV on a centre and 1 point on a share nine times in ten, but another choice of orbitals often changes a share by 10 to 60% of itself, and typically moves a centre by 0.1 eV, or by 0.3 for an early metal's d and 0.7 for a metal's p."}, "notes": ["Our DFT code projects the states on free atoms' orbitals, made orthogonal by Löwdin's method, and our own script averages over energy, so counts and shares are approximate.", "A shell's centre is the mean energy of the middle 80% of its filled states, over all its element's atoms, and its marks are the means around their 10% and 90% points. Its count includes its share of the bonds, so a formally empty shell has one too.", "Energies are from the Fermi level, and states are counted down to −12 eV, or −17 for Bi 6s and Bi 6p. A shell may have gaps between its marks, so its centre is a mean and needn't be a level. Weight in a distant band can pull a mark far out, and the centre too.", "Densities of states are of both spins, and are converged to about 5%, except beside narrow peaks and in dips. Those at the Fermi level are averaged over about 0.1 eV, so beside a steep edge they take in its tail.", "The rest of the states lies in shells that aren't named, such as most elements' outer s, or in no orbital, as between the atoms. Most metals' empty p shells aren't projected on, so their neighbours' counts and shares take in part of that weight.", "These states are calculated without spin–orbit coupling, which would split Bi 6p."], "values": {"filled_shells": {"Rh 4d": {"electrons_per_atom": 8.8, "centre_eV": -2.42, "lower_mark_eV": -3.9, "upper_mark_eV": -1.0}, "Bi 6s": {"electrons_per_atom": 1.9, "centre_eV": -11.26, "lower_mark_eV": -12.1, "upper_mark_eV": -6.6}, "Bi 6p": {"electrons_per_atom": 3.8, "centre_eV": -3.14, "lower_mark_eV": -5.1, "upper_mark_eV": -0.6}}, "states_at_the_fermi_level_per_eV_per_atom": 0.39, "mean_states_per_eV_per_atom_in_ranges_from_the_fermi_level": {"−1.5 to 0 eV": 0.54, "−0.3 to 0 eV": 0.5, "0 to 0.3 eV": 0.42, "0 to 1.5 eV": 0.44}, "shares_at_the_fermi_level_percent": {"Bi 6p": 54, "Rh 4d": 27, "Bi 6s": 4, "the rest": 16}, "states_at_the_fermi_level_per_eV_per_atom_of_its_element": {"Rh 4d": 0.52, "Bi 6s": 0.034, "Bi 6p": 0.52}}, "structure": {"origin_choice": 2, "cell": {"a": 4.476, "c": 24.163}, "sites": [["Mg", "8e", 0, 0.25, 0.0663], ["Rh", "4a", 0, 0.75, 0.125], ["Bi", "8e", 0, 0.25, 0.1942]], "relaxed_in": "r²SCAN+rVV10", "starting_structure": "a calculated one from the Alexandria database"}, "ground_state": {"method": "r²SCAN+rVV10", "program": "our DFT code", "energy_above_hull_meV_per_atom": 136, "magnetic_order": "none"}, "notes_on_the_results": {"notes": ["Within 1.5 eV of the Fermi level the density of states, per eV and atom and averaged over about 0.1 eV, is highest (0.91) at the lower end of that range. Within 1.5 eV of the Fermi level it is lowest (0.38) at +0.05 eV."]}, "run_times": {"this_property": ["Our DFT code, r²SCAN+rVV10 single point with density of states (10 atoms, 8×8×8 k-mesh, 15×15×15 k-mesh for the density of states): 46 s on 16 vCPUs (Intel Xeon)."]}}